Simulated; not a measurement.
{"formula": "LaBr3", "space_group": "P6_3/m", "property": "refractive index and optical absorption", "method": {"name": "r²SCAN+rVV10 by independent particles, moved to HSE06's gap, without excitons, local fields, phonons or spin–orbit coupling", "program": "our DFT code", "known_error": "In our tests on 54 crystals with direct gaps over 1.2 eV, it missed the refractive index measured below the gap by 3% on average, while Abbe numbers were about a quarter too high, and absorption near the edge was often only half the measured."}, "notes": ["r²SCAN+rVV10 misplaces the f levels of La, so the transitions from or to them are unreliable.", "The onsets rest on HSE06's gap, which is too narrow in such halides, and leave out excitons, which lower a real edge and so take back part of that error. In our tests on five, that gap lay from 1.5 eV under the measured edge of absorption to 0.3 above it.", "The remaining notes are on the crystal's structure and ground state.", "Only estimates put some other structures of this formula higher, so one may still be lower. They rest partly on a stored DFT result in VASP's r²SCAN+rVV10, shifted by a fit to the scale of our DFT code's r²SCAN+rVV10, and partly on a structure that a learned potential relaxed, and DFT didn't.", "The gap of a halide in r²SCAN+rVV10 is typically 25 to 35% too narrow, by our tests."], "caution": "Some of these results are doubtful; see the notes after them.", "structure": {"cell": {"a": 7.964, "c": 4.509}, "sites": [["La", "2c", "1/3", "2/3", 0.25], ["Br", "6h", 0.3841, 0.086, 0.25]], "relaxed_in": "r²SCAN+rVV10", "starting_structure": "a measured one from the Crystallography Open Database"}, "values": {"refractive_index_at_long_wavelengths": 2.02, "electronic_permittivity": 4.09, "refractive_index_at_589_nm": 2.08, "refractive_index_at_589_nm_by_polarisation": {"across c": 2.06, "along c": 2.11}, "birefringence_at_long_wavelengths": 0.047, "birefringence_at_589_nm": 0.052, "abbe_number": 27, "onset_of_direct_absorption_at_1_per_μm_eV": 4.73, "onset_above_band_gap_eV": 0.09, "onset_of_direct_absorption_at_10_per_μm_eV": 4.83, "direct_absorption_at_589_nm_per_μm": 0, "efficiency_of_an_ideal_solar_cell_0.5_μm_thick_by_direct_absorption_percent": 0.0}, "measured": ["The measured optical gap is 5.4 eV, at the exciton peak, at 10 K, from luminescence excitation spectra, on a Ce-doped sample, taken here to be of the form with space group P6_3/m (quoted by Li et al., Physical Review B, 2018).", "A measured optical gap includes the effect of vibrations, which usually narrow it, by as much as 1 eV in the widest gaps. The exciton's binding lowers it too, and only some calculations include that. It can lie above a calculated one where the gap is indirect or forbidden, or where it is read from a Tauc plot, which depends on the kind of transition that is assumed.", "Measured on LaBr3 (P63/m): refractive index 2.1 (Ce-doped).", "Measured on LaBr3 (P63/m): refractive index 2.05 (Ce-doped)."], "ground_state": {"method": "r²SCAN+rVV10", "program": "our DFT code", "energy_above_hull_meV_per_atom": 0, "magnetic_order": "none"}, "notes_on_the_results": {"notes": ["Every transition is moved up by 1.03 eV, which makes the least direct gap 4.64 eV, as in HSE06. That is also its band gap.", "The transition across r²SCAN+rVV10's least direct gap, at Γ, is forbidden or nearly so: its Kane energy 2|p|²/m is under 0.01 eV. The first transition at that point whose mean Kane energy is 1 eV or more lies 1.73 eV higher.", "The polarisations' onsets lie close together: their spread, from where one reaches 1 per μm to where all do, is 0.03 eV.", "Up to 12 eV, the mean ε₂, smoothed, has a peak of 8.1 at 7.7 eV.", "Spin–orbit coupling, which is left out, narrows the least direct gap by 0.20 eV, and may move the onsets by as much."]}, "run_times": {"this_property": ["Our DFT code, HSE06 single point with band energies (8 atoms, 36 k-points, bands at 3 k-points): 13 s on 16 vCPUs (Intel Xeon).", "Our DFT code, r²SCAN+rVV10 single point with independent-particle optics, 2 runs (8 atoms, 96 k-points): 18 s (1 k-point for the optics, 46 empty bands) and 12 min (68 empty bands) on 4 vCPUs (Intel Xeon).", "Together these used 55 vCPU-minutes."]}}